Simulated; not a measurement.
{"formula": "Ti6Sn2N", "space_group": "P-3m1", "property": "orbital make-up of the electronic states", "method": {"name": "r²SCAN, with Löwdin's projections of the states", "program": "our DFT code", "known_error": "In our tests on 61 crystals, our DFT code and VASP agreed within 0.05 eV on a centre and 1 point on a share nine times in ten, but another choice of orbitals often changes a share by 10 to 60% of itself, and typically moves a centre by 0.1 eV, or by 0.3 for an early metal's d and 0.7 for a metal's p."}, "notes": ["Our DFT code projects the states on free atoms' orbitals, made orthogonal by Löwdin's method, and our own script averages over energy, so counts and shares are approximate.", "A shell's centre is the mean energy of the middle 80% of its filled states, over all its element's atoms, and its marks are the means around their 10% and 90% points. Its count includes its share of the bonds, so a formally empty shell has one too.", "What a shell has below the lowest energy that is counted, as in the 2s bands of N, O and F, is left out, so its count can be short.", "Energies are from the Fermi level, and states are counted down to −12 eV, or −17 for Sn 5s. A shell may have gaps between its marks, so its centre is a mean and needn't be a level. Weight in a distant band can pull a mark far out, and the centre too.", "Densities of states are of both spins, and are converged to about 5%, except beside narrow peaks and in dips. Those at the Fermi level are averaged over about 0.1 eV, so beside a steep edge they take in its tail.", "The rest of the states lies in shells that aren't named, such as most elements' outer s, or in no orbital, as between the atoms. Most metals' empty p shells aren't projected on, so their neighbours' counts and shares take in part of that weight.", "These states are calculated without spin–orbit coupling, which would split Sn 5p."], "caution": "The crystal's structure or ground state is in some doubt; see the notes after the results.", "values": {"filled_shells": {"Ti 3d": {"electrons_per_atom": 2.9, "centre_eV": -1.53, "lower_mark_eV": -4.8, "upper_mark_eV": -0.2}, "Sn 5s": {"electrons_per_atom": 1.4, "centre_eV": -8.37, "lower_mark_eV": -9.3, "upper_mark_eV": -6.0}, "Sn 5p": {"electrons_per_atom": 3.3, "centre_eV": -3.09, "lower_mark_eV": -5.0, "upper_mark_eV": -1.8}, "N 2p": {"electrons_per_atom": 4.1, "centre_eV": -5.46, "lower_mark_eV": -5.9, "upper_mark_eV": -3.6}}, "states_at_the_fermi_level_per_eV_per_atom": 0.66, "mean_states_per_eV_per_atom_in_ranges_from_the_fermi_level": {"−1.5 to 0 eV": 0.82, "−0.3 to 0 eV": 0.93, "0 to 0.3 eV": 0.72, "0 to 1.5 eV": 0.82}, "shares_at_the_fermi_level_percent": {"Ti 3d": 91, "Sn 5p": 3, "N 2p": 1, "the rest": 6}, "states_at_the_fermi_level_per_eV_per_atom_of_its_element": {"Ti 3d": 0.9, "Sn 5s": 0.005, "Sn 5p": 0.091, "N 2p": 0.043}}, "structure": {"cell": {"a": 5.913, "c": 4.803}, "sites": [["Ti", "6i", 0.1627, 0.8373, 0.2574], ["Sn", "2d", "1/3", "2/3", 0.7564], ["N", "1a", 0, 0, 0]], "relaxed_in": "r²SCAN", "starting_structure": "a calculated one from the Open Quantum Materials Database"}, "ground_state": {"method": "r²SCAN", "program": "our DFT code", "energy_above_hull_meV_per_atom": 0, "magnetic_order": "antiferromagnetic", "kind_of_order_is_decided_in_this_method": false}, "notes_on_the_results": {"notes": ["Within 1.5 eV of the Fermi level the density of states, per eV and atom and averaged over about 0.1 eV, is highest (1.52) at −0.70 eV. It stays above half of that from −0.93 to −0.08 eV. Within 1.5 eV of the Fermi level it is lowest (0.12) at −1.40 eV.", "The remaining notes are on the crystal's structure and ground state.", "The magnetic order is undecided, since the lowest states are too close to rank with confidence. Only some starts reach its moments, and DFT often gives such a metal moments that the real one lacks, so this one's may not be real."]}, "run_times": {"this_property": ["Our DFT code, r²SCAN single point with density of states (18 atoms, 196 k-points, 1,183-point k-mesh for the density of states, spin-polarised): 55 s on 16 vCPUs (AMD EPYC)."]}}